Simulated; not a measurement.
{"formula": "RbAgNpTe3", "space_group": "Cmcm", "property": "refractive index and optical absorption", "method": {"name": "r²SCAN+rVV10 by independent particles, moved to HSE06's gap, without excitons, local fields, phonons or spin–orbit coupling", "program": "dft", "known_error": "We have no test on magnets, and in our tests on 54 other crystals with direct gaps over 1.2 eV, it missed the refractive index measured below the gap by 3% on average."}, "notes": ["In a magnet one shift for all transitions is crude, and those within an ion's own shell, which colour many such crystals, are missing. With Np, spin–orbit coupling could lower the edge by anything from almost nothing to about 1.2 eV, and no value from this spectrum is corrected for that. If p, d or f levels of Np and Te form a band edge, spin–orbit coupling mixes them, which can brighten a weak or forbidden transition, though not one that parity forbids. r²SCAN+rVV10 misplaces the f levels of Np, so the transitions from or to them are unreliable.", "Spin–orbit coupling, which is left out, splits a partly filled f shell, and may change the gap and this spectrum markedly.", "The onsets share the error of HSE06's gap. We have no test on such magnets, and in our tests on four magnetic dioxides of actinides HSE06 missed the measured gap by 0.3 eV on average.", "The remaining notes are on the crystal's structure and ground state.", "A partly filled 5f shell has several states in r²SCAN, and a calculation can end in one that is up to 0.1 eV per atom above the lowest, with another gap and another ranking of the magnetic orders.", "The ground state's moments on neptunium are the spins alone, without the orbital moments that spin–orbit coupling brings. The real moments on neptunium, and their order, may be quite different, or they may vanish.", "With moments on an open 5f shell, the gap in r²SCAN+rVV10 was typically one to two thirds of HSE06's in our tests, both without spin–orbit coupling, which may narrow them.", "r²SCAN+rVV10 can choose the wrong magnetic order, or give one to a crystal that really has none."], "caution": "The crystal's structure or ground state is in some doubt; see the notes after the results.", "structure": {"cell": {"a": 4.463, "b": 15.742, "c": 11.515}, "sites": [["Rb", "4c", 0, 0.2488, 0.25], ["Ag", "4c", 0, 0.5391, 0.25], ["Np", "4a", 0, 0, 0], ["Te", "4c", 0, 0.9319, 0.25], ["Te", "8f", 0, 0.3689, 0.5454]], "relaxed_in": "r²SCAN+rVV10", "starting_structure": "a calculated one from the Open Quantum Materials Database"}, "values": {"refractive_index_at_long_wavelengths": 2.83, "electronic_permittivity": 8.0, "refractive_index_at_589_nm": 2.92, "refractive_index_at_589_nm_by_polarisation": {"along a": 3.21, "along b": 2.7, "along c": 2.93}, "birefringence_at_long_wavelengths": 0.397, "birefringence_at_589_nm": 0.531, "abbe_number": null, "onset_of_direct_absorption_at_1_per_μm_eV": 1.56, "onset_above_band_gap_eV": 0.27, "onset_of_direct_absorption_at_10_per_μm_eV": 1.73, "direct_absorption_at_589_nm_per_μm": 18, "efficiency_of_an_ideal_solar_cell_0.5_μm_thick_by_direct_absorption_percent": 25.1}, "ground_state": {"method": "r²SCAN+rVV10", "program": "dft", "energy_above_hull_meV_per_atom": 1, "magnetic_order": "antiferromagnetic"}, "notes_on_the_results": {"notes": ["Every transition is moved up by 0.63 eV, which makes the least direct gap 1.42 eV, as in HSE06. The band gap in HSE06 is 1.29 eV, and without phonons nothing is absorbed between the two.", "The transition across r²SCAN+rVV10's least direct gap is forbidden or nearly so: its Kane energy 2|p|²/m is under 0.01 eV. The first transition at that point whose mean Kane energy is 1 eV or more lies 1.87 eV higher.", "The polarisations' onsets lie close together: their spread, from where one reaches 1 per μm to where all do, is 0.04 eV.", "Up to 8 eV, the mean ε₂, smoothed by 0.1 eV, has peaks of 5.6 at 1.9 eV, 8.1 at 4.1 eV, 7.3 at 5.3 eV and 7.6 at 6.4 eV.", "Light of 589 nm lies above the direct gap, so the index there is the real part of a complex one, which we haven't tested and which can change fast with the wavelength. The mean index doesn't rise from 656 nm to 486, where it is 3.07 and 2.71, so it has no Abbe number.", "Sunlight (AM1.5G) offers 36.0 mA/cm² above the band gap of 1.29 eV, of which a film 500 nm thick on a mirror, with no reflection at its front, absorbs 27.5 by direct transitions. With only the radiative loss of a perfect absorber with that gap, a film's efficiency would be 25.1%.", "The remaining notes are on the crystal's structure and ground state.", "The ground state's band edges weren't searched for again with spin–orbit coupling, so its gap with that may be too wide."]}, "run_times": {"this_property": ["HSE06 single point with band energies, 2 runs (24 atoms, 8 k-points, bands at 6 k-points, spin-polarised): 17 to 46 min each on 32 vCPUs (Intel Xeon).", "PBEsol+U single point, 2 runs (24 atoms, 4 k-points, spin-polarised): 2.1 to 2.4 min each on 4 vCPUs.", "PBEsol+U search for the lowest filling of the orbitals (24 atoms, 4 k-points, spin-polarised, light settings): 8.8 min on 4 vCPUs (AMD EPYC).", "r²SCAN+rVV10 single point with independent-particle optics, 2 runs (24 atoms, 60 k-points, spin-polarised): 8.2 min (1 k-point for the optics, 88 empty bands) and 2.3 h (186 empty bands, k·p interpolation between the k-points) on 16 vCPUs (Intel Xeon).", "Together these used 74 vCPU-hours."]}}